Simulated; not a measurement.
{"formula": "Ba3YTc2O9", "space_group": "P6_3/mmc", "property": "relaxed structure and formation energy", "method": {"name": "r²SCAN", "program": "dft", "known_error": "On oxides and halides in our tests, it missed measured formation enthalpies by 0.07 eV per atom and volumes by 1% on average. Its competing phases and elements may have used any of our builds. Put on one zero, their energies agreed within 0.13 meV per atom in nine of ten, but about one magnetic run in fifty ended in another state."}, "notes": ["A learned potential took the relaxation's first steps, and DFT finished it. No distortion of lower symmetry was looked for, except any that an order of spins or orbitals brings, so the crystal may be unstable against one.", "The hull is built from a list of measured and predicted phases of these elements, in the same method. Most of those were relaxed by a learned potential and then loosely by DFT, which in a few left the potential's cell as it was.", "In our tests the cohesive energies of 22 transition metals missed by 0.4 eV per atom on average, and a compound carries its elements' errors in proportion.", "The density takes Tc's mass number as 98.", "The states at the Fermi level are averaged over about 0.1 eV.", "A label such as Ba1 counts that element's sites, in the structure's order.", "The formation energy is relative to bcc Ba, hcp Y (ferromagnetic in r²SCAN, unlike the real metal; the moments lower that metal by about 40 meV per Y atom), hcp Tc and O₂ molecules.", "Our list of phases has no other structure of this formula, so none was compared.", "Technetium has no stable isotope, so this crystal is radioactive.", "Without a U, r²SCAN can turn an insulating oxide or halide with moments into a metal.", "r²SCAN can give a metal moments that are too large, or that the real one lacks, and can choose the wrong order."], "caution": "Some of these results are doubtful; see the notes after them.", "values": {"formation_energy_eV_per_atom": -2.729, "energy_above_hull_meV_per_atom": 7, "cohesive_energy_eV_per_atom": 5.95, "band_gap_eV": 0.0, "states_at_fermi_level_per_eV_per_atom": 0.39, "unenhanced_sommerfeld_coefficient_mJ_per_K2_per_mol_of_atoms": 0.93, "density_g_per_cm3": 6.37, "volume_Å3_per_atom": 14.6, "magnetic_order": "antiferromagnetic", "kind_of_order_is_decided_in_this_method": true, "net_moment_μB_per_formula_unit": 0.0, "dimensions_of_bonding": 3, "is_polar": false, "nearest_neighbours_Å": {"Tc–O": 1.94, "Y–O": 2.22, "Ba–O": 2.82}, "neighbours": {"Ba1": "12 O (6 at 2.93 and 6 at 2.96 Å) [BaO₁₂ anticuboctahedron]", "Ba2": "12 O (3 at 2.82, 6 at 2.97 and 3 at 3.16 Å) [BaO₁₂ cuboctahedron]", "Y": "6 O at 2.22 Å [YO₆ octahedron]", "Tc": "6 O (3 at 1.94 and 3 at 2.05 Å) and 1 Tc at 2.48 Å [TcO₆ octahedron]", "O1": "2 Tc at 2.05 Å (75° apart) and 4 Ba (2 at 2.82 and 2 at 2.96 Å)", "O2": "1 Tc at 1.94 Å, 1 Y at 2.22 Å and 4 Ba (1 at 2.93, 2 at 2.97 and 1 at 3.16 Å)"}, "shortest_distances_of_other_pairs_Å": {"Ba–Tc": 3.55, "Ba–Y": 3.6}, "lowest_mixture_of_other_formulas": [{"formula": "Ba2YTcO6", "space_group": "Fm-3m", "share_of_atoms": 0.667, "formation_energy_eV_per_atom": -2.895, "structure_is_by_analogy": true}, {"formula": "BaTcO3", "space_group": "P6_3/mmc", "share_of_atoms": 0.333, "formation_energy_eV_per_atom": -2.416, "structure_is_from": "the Materials Project"}], "energy_above_that_mixture_meV_per_atom": 7}, "structure": {"cell": {"a": 5.927, "c": 14.401}, "sites": [["Ba", "2b", 0, 0, 0.25], ["Ba", "4f", "1/3", "2/3", 0.0987], ["Y", "2a", 0, 0, 0], ["Tc", "4f", "1/3", "2/3", 0.6639], ["O", "6h", 0.5082, 0.0164, 0.25], ["O", "12k", 0.1759, 0.3518, 0.5895]], "relaxed_in": "r²SCAN", "before_relaxation": {"source": "a guess, made by putting other elements into another crystal's structure, and relaxing or resizing it with learned potentials", "space_group": "P6_3/mmc", "cell": {"a": 5.927, "c": 14.146}, "sites": [["Ba", "2b", 0, 0, 0.25], ["Ba", "4f", "1/3", "2/3", 0.0983], ["Y", "2a", 0, 0, 0], ["Tc", "4f", "1/3", "2/3", 0.668], ["O", "6h", 0.5027, 0.0054, 0.25], ["O", "12k", 0.176, 0.352, 0.5923]]}}, "notes_on_the_results": {"notes": ["Through its 12 O, Ba1 shares faces with 6 Ba, 2 Y and 6 Tc, and corners with 12 Ba. Through its 12 O, Ba2 shares faces with 7 Ba, 3 Y and 4 Tc, and corners with 9 Ba and 3 Tc. Through its 6 O, Y shares faces with 8 Ba, and corners with 6 Tc. Through its 6 O, Tc shares faces with 7 Ba and 1 Tc, and corners with 3 Ba and 3 Y.", "The relaxed crystal is itself among the listed phases, one built by analogy with a form of Ba₃YRu₂O₉.", "The Tc ions lie on a symmetry axis and, by a rough count from the net moment, may have their d level partly filled. Uniform strains that split it led to no clearly lower state, but no run started from a Jahn–Teller distortion that alternates from ion to ion. So r²SCAN could have missed a gap that needs such a distortion, or an order of the orbitals or charges.", "Its Fermi level lies about 0.2 eV below a gap of about 1.0 eV, with 2 holes between them for every 30 atoms."]}, "run_times": {"relaxation_and_ground_state": ["The learned potential PET-MAD, first guess at the structure, which DFT may not use (30 atoms): 12 s on 4 vCPUs (AMD EPYC).", "r²SCAN single point, 3 runs (30 atoms): from 27 s (108 k-points, light settings) to 54 s (32 k-points, spin-polarised) on 4 vCPUs (Intel Xeon), summing to 2.0 min.", "r²SCAN single point, 19 runs (spin-polarised): from 11 s (30 atoms, 50 k-points, light settings) to 2.8 min (60 atoms, 200 k-points) on 16 vCPUs, summing to 12 min.", "r²SCAN relaxation, 3 runs (spin-polarised, 6 steps): from 27 s (30 atoms, 147 k-points) to 82 s (60 atoms, 48 k-points) on 16 vCPUs (Intel Xeon), summing to 2.6 min.", "r²SCAN single point with band energies (30 atoms, 400 k-points, bands at 99 k-points, spin-polarised): 87 s on 16 vCPUs (Intel Xeon).", "Together these used 4.3 vCPU-hours."]}}